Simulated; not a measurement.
{"material": "Zr2Pd", "space_group": "I4/mmm (139)", "method": "Plane-wave PAW DFT in our DFT code, on a perfect, fully ordered crystal, which may really be disordered, or stable only at another pressure or temperature. The main method, r²SCAN, relaxed it at 0 K within its space group, and searched its primitive cell for a lower electronic or magnetic state. Its Fermi surface is in r²SCAN, PBEsol, LAK (the meta-GGA of Lebeda, Aschebrock and Kümmel), HSE06 and r²SCAN with spin–orbit coupling, all from that structure and any moments, with no further search. Spin–orbit coupling is left out unless it's named. The interpolated bands were cut into sheets at a row of energies, for a thermal mean at 295 K, and Chambers's formula was summed over the electrons' semiclassical orbits on them, without magnetic breakdown. Except in any section on phonons, the scattering isn't calculated. Every state is assumed to have either the same mean free path λ or the same relaxation time, whose size then cancels from the weak-field Hall coefficient.", "definitions": "The Hall tensor R is that of E = (R B) × J, and is negative for electrons. Its mean is a third of its trace. The Hall density is 1/|eR|, from that mean, and counts the carriers only for a single round pocket. ρλ is the resistivity times an equal path, and its mean is that of the mean conductivity. The Hall mobility is the size of the mean R over the mean resistivity, so in an anisotropic metal it mixes directions. It's left out where the anisotropy is extreme, or puts it above the mobility for every choice of axes. The ballistic conductance is per area of the named plane. x lies along a, y in the plane of a and b, and z at right angles to both.", "tests": "Our tests, as shares of a Hall tensor's largest component (or of 0.5e-10 m³/C, if that is more), for assumed scattering: in the main method, finer meshes and sheets moved about 4,000 metals' tensors at 0 K by a median 0.3%, about one in 100 by over 10%, and the worst by 56%. Our own sum over the triangles stands in for the orbits where the usual sheets failed, where ρλ differs over tenfold between directions, or where the tensors at 0 and 295 K lie very far apart. In PBEsol, VASP with BoltzTraP2 repeated 131 cells of up to 8 atoms within a median 2.5% for equal paths and 5% for equal times, though a tenth were over about 20% off, and the worst 73%. The finer settings moved the mean transverse magnetoresistance at 100 T nm by a median 0.3% of itself and up to 20%, where it's over 0.001%. HSE06's k-mesh is twice as coarse as the others', and neither it nor the phonons' meshes were tested.", "lab_check": "Our Hall coefficients missed their lab check, which was fixed beforehand for equal paths. In 15 nonmagnetic compounds at room temperature, two of them silicides and none an aluminide, the main method's differed from the measured ones by a median 59%, with one sign wrong, and 5 of 14 elements' signs were wrong too. For equal times the compounds' differed by 57%, with no sign wrong. With the phonons' own scattering they differed by 39%, with no sign wrong, in the 14 that gave a value. Most of the measurements are of films or were read off figures, and three doubtful ones were left out. Other studies of three of our worst misses, which we looked for only afterwards, differ from those used by up to tenfold and lie nearer to ours, so these figures may overstate our errors up to twofold.", "series": ["The Pd–Zr system: Hall coefficients", "Crystals in I4/mmm with 1 Pd and 2 X in the primitive cell: Hall coefficients", "Crystals in I4/mmm with 2 Zr and 1 X in the primitive cell: Hall coefficients"], "doubts": ["Some of these results are doubtful; see the notes after them."], "with_the_phonons'_scattering": {"method": "The linearised Boltzmann equation was solved at 295 K, at each functional's own 0 K lattice and without spin–orbit coupling, with harmonic phonons and their couplings from density-functional perturbation theory. It leaves out thermal expansion, anharmonicity, defects and all other scattering. The mean free path is ρλ over the resistivity, averaged over three axes.", "by_method": {"r²SCAN": {"Hall_coefficient_1e-10_m3_C": {"field along a": 2.94, "field along c": -3.52, "mean": 0.79}, "resistivity_uohm_cm": {"along a": 19.1, "along c": 22.5, "mean": 20.1}, "mean_free_path_nm": 6.32, "Hall_mobility_cm2_V_s": 3.9, "cell_lengths_A": [3.333, 3.333, 10.817]}, "PBEsol": {"Hall_coefficient_1e-10_m3_C": {"field along a": 2.69, "field along c": -2.85, "mean": 0.841}, "resistivity_uohm_cm": {"along a": 19.4, "along c": 21.2, "mean": 20.0}, "mean_free_path_nm": 6.25, "Hall_mobility_cm2_V_s": 4.2, "cell_lengths_A": [3.308, 3.308, 10.644]}, "RPBE": {"Hall_coefficient_1e-10_m3_C": {"field along a": 2.82, "field along c": -3.59, "mean": 0.686}, "resistivity_uohm_cm": {"along a": 20.9, "along c": 24.3, "mean": 21.9}, "mean_free_path_nm": 5.93, "Hall_mobility_cm2_V_s": 3.1, "cell_lengths_A": [3.364, 3.364, 10.96]}}, "the_resistivity's_lab_check": "This method missed its lab check. At room temperature the main method differed from the measured phonon-limited resistivities of 10 compounds by a factor of 1.6 on average (7 too low). Studies of one compound can differ by 70%. It differed from 16 less certain values, most of which include defects' resistance, by a factor of 1.9 on average (15 too low)."}, "Hall_coefficient_at_295_K_for_assumed_scattering_1e-10_m3_C": {"r²SCAN": {"equal_mean_free_paths": {"field along a": 2.41, "field along c": -0.725, "mean": 1.37}, "equal_relaxation_times": {"field along a": 1.92, "field along c": -2.28, "mean": 0.519}}, "PBEsol": {"equal_mean_free_paths": {"field along a": 2.22, "field along c": -0.579, "mean": 1.29}, "equal_relaxation_times": {"field along a": 1.67, "field along c": -2.22, "mean": 0.371}}, "LAK": {"equal_mean_free_paths": {"field along a": 2.56, "field along c": -0.867, "mean": 1.41}, "equal_relaxation_times": {"field along a": 2.1, "field along c": -2.43, "mean": 0.588}}, "HSE06": {"equal_mean_free_paths": {"field along a": 2.7, "field along c": -0.689, "mean": 1.57}, "equal_relaxation_times": {"field along a": 2.11, "field along c": -1.93, "mean": 0.765}}, "r²SCAN with spin–orbit coupling": {"equal_mean_free_paths": {"field along a": 2.41, "field along c": -0.723, "mean": 1.37}, "equal_relaxation_times": {"field along a": 1.91, "field along c": -2.26, "mean": 0.524}}}, "its_mean_for_equal_paths": {"sign": "All 5 methods with a value have it positive, though they share that assumption.", "range_across_methods_1e-10_m3_C": 0.28, "as_percent_of_their_mean_size": 20.0}, "from_that_mean": {"r²SCAN": {"sign": "as of holes", "Hall_density_1e22_per_cm3": 4.56, "Hall_density_per_atom": 0.914, "Hall_mobility_for_each_nm_of_path_cm2_V_s": 1.07}, "PBEsol": {"sign": "as of holes", "Hall_density_1e22_per_cm3": 4.85, "Hall_density_per_atom": 0.971, "Hall_mobility_for_each_nm_of_path_cm2_V_s": 1.01}, "LAK": {"sign": "as of holes", "Hall_density_1e22_per_cm3": 4.41, "Hall_density_per_atom": 0.884, "Hall_mobility_for_each_nm_of_path_cm2_V_s": 1.09}, "HSE06": {"sign": "as of holes", "Hall_density_1e22_per_cm3": 3.98, "Hall_density_per_atom": 0.797, "Hall_mobility_for_each_nm_of_path_cm2_V_s": 1.24}, "r²SCAN with spin–orbit coupling": {"sign": "as of holes", "Hall_density_1e22_per_cm3": 4.57, "Hall_density_per_atom": 0.914, "Hall_mobility_for_each_nm_of_path_cm2_V_s": 1.07}}, "by_band_in_r²SCAN_for_equal_paths": {"about": "The bands near the Fermi level, upwards in energy, but for those with next to no part. Two that a screw axis sticks together on a face of the zone count as one.", "bands": [{"percent_of_the_conductivity": 44.0, "part_of_the_mean_Hall_coefficient_1e-10_m3_C": 1.96}, {"percent_of_the_conductivity": 56.0, "part_of_the_mean_Hall_coefficient_1e-10_m3_C": -0.591}]}, "magnetoresistance": {"about": "The rise of the resistivity in a field, in % and to no finer than 0.001, for equal paths. It depends only on the field times the path. A mean is over fields and currents along x, y and z. These values have no lab check.", "transverse_mean": {"r²SCAN": {"100 T nm": 0.64, "1000 T nm": 24.0}, "PBEsol": {"100 T nm": 0.71, "1000 T nm": 25.0}, "LAK": {"100 T nm": 0.61, "1000 T nm": 23.0}, "HSE06": {"100 T nm": 0.56, "1000 T nm": 24.0}, "r²SCAN with spin–orbit coupling": {"100 T nm": 0.64, "1000 T nm": 24.0}}, "longitudinal_mean": {"r²SCAN": {"100 T nm": 0.32, "1000 T nm": 13.0}, "PBEsol": {"100 T nm": 0.36, "1000 T nm": 13.0}, "LAK": {"100 T nm": 0.31, "1000 T nm": 12.0}, "HSE06": {"100 T nm": 0.29, "1000 T nm": 12.0}, "r²SCAN with spin–orbit coupling": {"100 T nm": 0.32, "1000 T nm": 13.0}}, "in_r²SCAN_at_100_T_nm": {"field along x": {"current along x": 0.34, "current along y": 0.39, "current along z": 1.2}, "field along y": {"current along x": 0.39, "current along y": 0.34, "current along z": 1.2}, "field along z": {"current along x": 0.31, "current along y": 0.31, "current along z": 0.3}}}, "Fermi_surface": {"r²SCAN": {"rho_lambda_1e-16_ohm_m2": {"along a": 12.2, "along c": 13.9, "mean": 12.7}, "mean_speed_1e5_m_s": 5.44, "ballistic_conductance_1e15_S_m2": {"(001)": 0.547, "(100)": 0.609, "(110)": 0.595, "(101)": 0.604, "(111)": 0.594}}, "PBEsol": {"rho_lambda_1e-16_ohm_m2": {"along a": 12.3, "along c": 13.5, "mean": 12.7}, "mean_speed_1e5_m_s": 5.16, "ballistic_conductance_1e15_S_m2": {"(001)": 0.559, "(100)": 0.607, "(110)": 0.592, "(101)": 0.602, "(111)": 0.592}}, "LAK": {"rho_lambda_1e-16_ohm_m2": {"along a": 12.2, "along c": 14.8, "mean": 13.0}, "mean_speed_1e5_m_s": 5.44, "ballistic_conductance_1e15_S_m2": {"(001)": 0.521, "(100)": 0.605, "(110)": 0.595, "(101)": 0.599, "(111)": 0.592}}, "HSE06": {"rho_lambda_1e-16_ohm_m2": {"along a": 12.0, "along c": 14.4, "mean": 12.7}, "mean_speed_1e5_m_s": 6.25, "ballistic_conductance_1e15_S_m2": {"(001)": 0.533, "(100)": 0.621, "(110)": 0.605, "(101)": 0.613, "(111)": 0.603}}, "r²SCAN with spin–orbit coupling": {"rho_lambda_1e-16_ohm_m2": {"along a": 12.2, "along c": 13.9, "mean": 12.7}, "mean_speed_1e5_m_s": 5.43, "ballistic_conductance_1e15_S_m2": {"(001)": 0.547, "(100)": 0.609, "(110)": 0.595, "(101)": 0.604, "(111)": 0.594}}}, "at_0_K": {"Hall_coefficient_1e-10_m3_C": {"r²SCAN": {"equal_mean_free_paths": {"field along a": 2.43, "field along c": -0.751, "mean": 1.37}, "equal_relaxation_times": {"field along a": 1.94, "field along c": -2.28, "mean": 0.534}}}, "largest_change_of_a_component_with_finer_meshes_and_sheets_in_r²SCAN": {"equal_mean_free_paths": {"1e-10_m3_C": 0.005, "percent_of_the_largest_component": 0.2}, "equal_relaxation_times": {"1e-10_m3_C": 0.003, "percent_of_the_largest_component": 0.1}}}, "copper_calculated_likewise": {"Hall_coefficient_at_295_K_1e-10_m3_C": {"with_the_phonons'_scattering": {"r²SCAN": -0.399, "PBEsol": -0.389, "RPBE": -0.477}, "equal_mean_free_paths": {"r²SCAN": -0.357, "PBEsol": -0.358, "LAK": -0.35, "HSE06": -0.375}, "equal_relaxation_times": {"r²SCAN": -0.452, "PBEsol": -0.453, "LAK": -0.444, "HSE06": -0.472}}, "transverse_magnetoresistance_at_100_T_nm_percent": {"r²SCAN": 0.027, "PBEsol": 0.027, "LAK": 0.027, "HSE06": 0.028}}, "structure_in_r²SCAN": {"conventional_cell": {"lengths_A": [3.3326, 3.3326, 10.8167], "angles_deg": [90.0, 90.0, 90.0]}, "primitive_vectors_A": [[-1.6663, 1.6663, 5.4084], [1.6663, -1.6663, 5.4084], [1.6663, 1.6663, -5.4084]], "fractional_sites": [["Zr", 0.3436, 0.3436, 0.0], ["Zr", 0.6564, 0.6564, 0.0], ["Pd", 0.0, 0.0, 0.0]]}, "notes_on_the_results": {"doubts": ["In HSE06 the program warned of a possible lower state, with a gap or unpaired spins, though true metals can get that warning too. None was searched for."]}, "run_times": ["r²SCAN relaxation of the crystal, with a search for lower electronic states, in our DFT code (3 atoms): 464 s on 32 vCPUs (AMD EPYC 9755).", "r²SCAN Fermi sheets at 295 K, with their orbits in a magnetic field, in our DFT code (3 atoms): 158 s on 16 vCPUs (Intel Xeon).", "r²SCAN Fermi sheets at 0 K, with their orbits in a magnetic field, in our DFT code, 2 runs (3 atoms): 41 to 91 s each on 16 vCPUs (AMD EPYC, Intel Xeon).", "PBEsol Fermi sheets at 295 K, with their orbits in a magnetic field, in our DFT code (3 atoms): 141 s on 16 vCPUs (Intel Xeon).", "LAK Fermi sheets at 295 K, with their orbits in a magnetic field, in our DFT code (3 atoms): 104 s on 16 vCPUs (Intel Xeon).", "HSE06 Fermi sheets at 295 K, with their orbits in a magnetic field, in our DFT code (3 atoms): 130 s on 16 vCPUs (Intel Xeon).", "r²SCAN with spin–orbit coupling Fermi sheets at 295 K, with their orbits in a magnetic field, in our DFT code (3 atoms): 52 s on 16 vCPUs (AMD EPYC 9R45).", "r²SCAN phonons and their Hall coefficient, in our DFT code (3 atoms): 509 s on 32 vCPUs (AMD EPYC).", "PBEsol relaxation of the crystal, with a search for lower electronic states, in our DFT code (3 atoms): 537 s on 32 vCPUs (Intel Xeon).", "PBEsol phonons and their Hall coefficient, in our DFT code (3 atoms): 536 s on 32 vCPUs (AMD EPYC).", "RPBE relaxation of the crystal, with a search for lower electronic states, in our DFT code (3 atoms): 321 s on 32 vCPUs (AMD EPYC 9755).", "RPBE phonons and their Hall coefficient, in our DFT code (3 atoms): 570 s on 32 vCPUs (AMD EPYC)."]}